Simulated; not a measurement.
{"formula": "Cs2TcF6", "space_group": "P-3m1", "property": "surface energy and band edges", "of": {"face": "(0 1 -1 1)", "termination": "2 F, with F at 1.04 Å beneath it as cut"}, "method": {"name": "r²SCAN on a slab, with HSE06 for the band edges that are marked so", "program": "dft", "known_error": "Magnets with a gap are untested, and on ten faces of other crystals ionisation energies were on average 0.8 eV too low in r²SCAN and 0.4 eV off in HSE06, and up to 1.7 and 1.1 too low."}, "notes": ["The slab was started in the crystal's magnetic order, and no other was tried at the face.", "The band edges are the crystal's own, and leave out the face's states in the gap.", "The moments are sizes, for each element's outermost atoms, however deep those lie. Each is within a sphere whose radius is about 0.4 of its atom's shortest bond, so a change in that bond at the face changes the value by that alone.", "The cut breaks 21.7 Cs–F (3.14 to 3.24 Å) bonds per nm², for the two new faces together.", "The slab's atoms weren't shaken in DFT, so any distortion that orders the orbitals at the face may have been missed. In our tests with a U on six faces whose ions have a choice of orbitals, shaking lowered two surface energies, by 12 and 23%.", "The slab is bare and stoichiometric. A learned potential (PET-OMat) chose its cut and starting positions, from which r²SCAN relaxed it, with its middle held. A reconstruction may have been missed.", "The remaining notes are on the crystal's structure and ground state.", "r²SCAN can choose the wrong magnetic order, or give one to a crystal that really has none."], "caution": "The crystal's structure or ground state is in some doubt; see the notes after the results.", "values": {"surface_energy_J_per_m2": 0.18, "ionisation_energy_eV": 6.33, "electron_affinity_eV": 3.46, "ionisation_energy_hse06_eV": 7.55, "electron_affinity_hse06_eV": 3.06, "gap_at_face_eV": 2.62, "filled_surface_states_above_valence_top_eV": 0.25, "tensile_surface_stress_averaged_over_directions_N_per_m": 0.2, "outer_atoms_move_out_from_slab_middle_A": {"F": -0.08}, "moment_within_spheres_of_topmost_atoms_μB": {"Tc": 1.7}, "their_moment_within_spheres_in_the_crystal_μB": {"Tc": 1.73}}, "structure": {"cell": {"a": 6.264, "c": 4.984}, "sites": [["Cs", "2d", "1/3", "2/3", 0.2972], ["Tc", "1a", 0, 0, 0], ["F", "6i", 0.1496, 0.8504, 0.7842]], "relaxed_in": "r²SCAN", "starting_structure": "a measured one from the Crystallography Open Database", "slab": {"atoms": 54, "thickness_A": 22.0, "surface_cell": {"a": 6.26, "b": 8.01, "gamma": 113.0}}}, "ground_state": {"method": "r²SCAN", "program": "dft", "energy_above_hull_meV_per_atom": 0, "magnetic_order": "antiferromagnetic"}, "notes_on_the_results": {"notes": ["The remaining notes are on the crystal's structure and ground state.", "An estimate puts this formula's other structure higher. It rests on a stored DFT result in the DFT code's r²SCAN.", "Without a U, the gap in r²SCAN of a compound with moments on an open d shell can be several times too narrow."]}, "run_times": {"this_property": ["The learned potential PET-OMat, first guess at the structure, which DFT may not use (18 atoms): 12 s on 4 vCPUs (AMD EPYC).", "The learned potential PET-OMat, screening and relaxations of candidate slabs, 4 runs: from 59 s (at most 96 atoms, 1 face) to 9.3 min (at most 96 atoms, 10 faces) on 16 vCPUs (AMD EPYC), summing to 15 min.", "r²SCAN relaxation in a fixed cell, 6 runs (spin-polarised, cell with vacuum): from 23 s (36 atoms, 4 k-points, 4 steps) to 58 s (54 atoms, 9 k-points, 4 steps) on 16 vCPUs (AMD EPYC), summing to 3.9 min.", "r²SCAN single point, 10 runs (spin-polarised): from 8 s (18 atoms, 45 k-points) to 64 s (90 atoms, 8 k-points, cell with vacuum) on 16 vCPUs (AMD EPYC), summing to 5.1 min.", "r²SCAN single point, 2 runs (spin-polarised): 27 s (18 atoms, 40 k-points) and 46 s (36 atoms, 4 k-points, cell with vacuum) on 4 vCPUs (AMD EPYC).", "r²SCAN single point with band energies, 3 runs (spin-polarised, cell with vacuum): from 88 s (54 atoms, 9 k-points, bands at 20 k-points) to 2.3 min (90 atoms, 8 k-points, bands at 14 k-points) on 16 vCPUs (AMD EPYC), summing to 5.4 min.", "r²SCAN single point with band energies (18 atoms, 30 k-points, bands at 1 k-point, spin-polarised): 19 s on 4 vCPUs (AMD EPYC).", "HSE06 single point with band energies (18 atoms, 30 k-points, bands at 4 k-points, spin-polarised): 53 s on 16 vCPUs (AMD EPYC).", "HSE06 single point, 3 runs (4 k-points, spin-polarised, cell with vacuum): from 67 s (36 atoms) to 2.7 min (54 atoms) on 16 vCPUs (AMD EPYC), summing to 5.1 min.", "Together these used 9.5 vCPU-hours.", "These runs were for 3 cuts of its faces together."]}}